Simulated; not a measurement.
{"formula": "La5In2Te2", "space_group": "Cmce", "property": "magnetic ordering temperature, exchange couplings and magnons", "method": {"name": "r²SCAN linear response, with a classical Monte Carlo", "program": "The DFT code and UppASD 6.0.2"}, "notes": ["The spins are turned slightly, with all the electrons free to relax, and the energy is mapped on E = −Σ J e·e over pairs of unit vectors, so a positive J favours parallel spins.", "The Curie–Weiss temperature is much rougher than an ordering temperature, and can have the wrong sign where couplings compete.", "A coupling's neighbours are the number of such pairs that an atom of its first site has, on average.", "An element's sites are numbered as they come in the structure.", "The values leave out spin–orbit coupling."], "caution": "Some of these results are doubtful; see the notes after them.", "structure": {"cell": {"a": 16.303, "b": 8.58, "c": 8.542}, "sites": [["La", "4a", 0, 0, 0], ["La", "16g", 0.1358, 0.1727, 0.3313], ["In", "8f", 0, 0.1223, 0.6222], ["Te", "8d", 0.2024, 0, 0]], "relaxed_in": "r²SCAN+rVV10", "starting_structure": "a calculated one from the Alexandria database"}, "values": {"curie_temperature_K": 173, "mean_field_temperature_K": 282, "curie_weiss_temperature_K": 279, "model_keeps_the_order": true, "magnon_bandwidth_meV": 439, "mean_spins_with_what_they_induce_μB": {"La1": 0.78, "La2": 0.48}, "chief_couplings": [{"pair": "La1–La2", "distance_Å": 3.86, "neighbours": 4, "J_meV": 12.6}, {"pair": "La1–La2", "distance_Å": 3.89, "neighbours": 4, "J_meV": 16.9}, {"pair": "La2–La2", "distance_Å": 3.97, "neighbours": 1, "J_meV": 9.8}, {"pair": "La2–La2", "distance_Å": 4.13, "neighbours": 1, "J_meV": 10.8}, {"pair": "La2–La2", "distance_Å": 4.43, "neighbours": 1, "J_meV": 5.8}, {"pair": "La2–La2", "distance_Å": 6.06, "neighbours": 1, "J_meV": 4.9}]}, "ground_state": {"method": "r²SCAN+rVV10", "program": "dft", "energy_above_hull_meV_per_atom": 16, "magnetic_order": "ferromagnetic", "kind_of_order_is_decided_in_this_method": false}, "notes_on_the_results": {"notes": ["No d or f shell in it has a moment of over 0.25 μB, so the model takes the atoms with the largest moments for its spins. Such moments needn't act as rigid spins, so its temperatures may be far off.", "In this calculation it is a metal. The moment on Te (0.11 μB) counts as induced, and not as a spin. Induced moments are by Hirshfeld's partitioning.", "All of one atom's couplings add up to: La1 +98.3, La2 +64.4 meV. The model fades them out between 12 and 24 Å, and each sum is of the faded ones, though the chief couplings are given whole.", "In the model this order is stable against every small turn, so no spiral, canting or other order lies lower.", "Moments this small change their size as they turn, which the model leaves out, so the temperatures may be wrong by a factor of two or more.", "The magnons are from linear spin-wave theory without anisotropy, and the stiffness D of ħω = Dq² is 333 meV Å², the geometric mean of three principal values that run from 210 to 810. That is an exchange stiffness A of 1.2 pJ/m. But the long waves depend too much on distant couplings for that to be given as a value. The higher magnons would be broadened by the electrons' spin flips. The model holds these small moments at a fixed size, so its magnons may be far off.", "The response is on a k-mesh of 162 points, with a smearing of 0.1 eV.", "A metal's distant couplings converge slowly. In our test on 142 metals of up to 16 atoms, by the force theorem, a k-mesh 1.5 times as fine, with the couplings faded out by 36 Å, changed the mean-field temperature by a median 1%. It changed those stiffnesses and magnon speeds that we would give as values by a median 3%, and one in ten by over 14%, and it reversed the order's stability against small turns in 9 of the metals.", "The remaining notes are on the crystal's structure and ground state.", "The magnetic order is undecided, since the lowest states are too close to rank with confidence. DFT often gives a metal weak moments that the real one lacks, so this one's may not be real."]}, "run_times": {"this_property": ["r²SCAN single point (18 atoms, 36 k-points, spin-polarised, light settings): 42 s on 4 vCPUs (AMD EPYC).", "r²SCAN single point with exchange couplings (18 atoms, 162 k-points, spin-polarised): 13 min on 60 vCPUs (Intel Xeon).", "UppASD, classical Heisenberg Monte Carlo temperature scan with the model's ground state and spin waves (10 spins and 4,854 couplings per cell, supercells of some thousands of spins): 6.3 min on 2 vCPUs (AMD EPYC).", "Together these used 13 vCPU-hours."]}}